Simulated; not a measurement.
{"formula": "PrAs", "space_group": "Fm-3m", "property": "the f ion's valence, multiplet and levels, and the gap that they leave", "method": {"name": "the Hubbard-I limit, starting from the crystal as relaxed in r²SCAN+rVV10", "program": "Elk 10.2.4; Quantum ESPRESSO 7.5 for the free ion's tabulated level and orbital", "run_in": "PBEsol", "as_run": ["Hubbard-I limit, from all-electron PBEsol without spin in Elk, with Pr's 4f electrons held in its core. The model omits their mixing with the bands, and their crystal field. The count is changed on every Pr at once, so a dilute one's levels may differ."], "by_quantity": ["band gap: PBEsol with Hubbard-I f levels", "effective moment of the f ion: the free ion's multiplets, at 300 K", "position of the lowest empty 4f level, valence of the f ion: Hubbard-I limit"], "in_general": "All-electron PBEsol holds the f electrons in the core. Half an electron more or fewer gives the energy to gain or lose one. The free ion's multiplets are added, scaled to the lanthanides' measured spectra and ionisation energies (NIST). Mixing, crystal field and relaxation are left out. The loss energy is within 0.4 eV of EuO's and Ce₂O₃'s measured gaps, the gain energy 1 eV under Eu₂O₃'s (arXiv:1203.6771, cond-mat/0503667). Elk gives the crystal's levels, Quantum ESPRESSO the free ion's level and orbital, and TRIQS its multiplets. Our own scripts integrate the orbital's repulsion, add these up and choose the valence.", "caveats": ["The f level, and any gap that it sets, moves by about 0.3 eV with the size of the sphere in which the f electrons are held.", "Our PAW files hold the 4f electrons of Pr in the core, as those of a trivalent ion, so its 4f moments and levels are left out unless a method treats that shell by name."]}, "notes": ["Hubbard-I limit, from all-electron PBEsol without spin in Elk, with Pr's 4f electrons held in its core. The model omits their mixing with the bands, and their crystal field. The count is changed on every Pr at once, so a dilute one's levels may differ."], "values": {"f_ion's_valence_in_the_Hubbard-I_limit": 3, "energy_to_lift_an_f_electron_into_the_empty_bands_in_the_Hubbard-I_limit_in_eV": 4.1, "energy_to_bring_an_electron_from_the_filled_bands_into_the_f_shell_in_the_Hubbard-I_limit_in_eV": 3.4, "gap_in_the_Hubbard-I_limit_where_it_is_zero_or_a_4f_level_sets_it_in_eV": 0, "PBEsol_gap_of_the_bands_other_than_f_at_the_valence_in_the_Hubbard-I_limit_in_eV": 0, "free_f_ion's_effective_moment_at_300_K_in_μB": 3.6}, "structure": {"cell": {"a": 6.068}, "sites": [["Pr", "4a", 0, 0, 0], ["As", "4b", 0.5, 0.5, 0.5]], "relaxed_in": "r²SCAN+rVV10", "starting_structure": "a measured one from the Crystallography Open Database"}, "notes_on_the_results": {"notes": ["Pr is trivalent here, with two 4f electrons. For each Pr, it would cost 4.1 eV to lift one into the empty bands and 3.4 eV to bring one in from the filled bands.", "With trivalent Pr, the other bands are metallic in PBEsol, and the 4f levels lie those distances below and above the Fermi level.", "Before rounding, the two costs add up to 7.5 eV. Of that, −0.2 eV comes from Hund's rules and spin–orbit coupling. The other 7.7 eV is mostly the screened repulsion U between evenly spread 4f electrons, and partly the Fermi level's shift as the other bands fill or empty.", "The free ion's ground multiplet is ³H4, with g = 0.81 and a saturated moment of 3.2 μB, and the next lies 267 meV higher. Its effective moment at 300 K is 3.6 μB.", "Leaving the ion in an excited multiplet gives further strong peaks, which cost up to 3.1 eV more in inverse photoemission."]}, "run_times": {"this_calculation": ["Elk, PBEsol all-electron ground state with f electrons in the core, 3 runs (2 atoms): 10 to 11 s each on 4 vCPUs (AMD EPYC), summing to 32 s."]}}